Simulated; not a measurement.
{"material": "amorphous Sb₄₀Ge₂₄Se₃₆", "family": "infrared chalcogenide glasses", "design": {"base": "Ge", "second": "Se", "second_percent": 36, "third": "Sb", "third_percent": 40, "fourth": null, "fourth_percent": 0}, "nominal_atomic_percent": {"Ge": 24.0, "Sb": 40.0, "Se": 36.0}, "method": "A learned potential (a NEP) cooled 6 melts of about 100 atoms (starting temperature 1200 K) at 0.7 K/ps, under 0.3 GPa, and another, PET-MAD, annealed them. r²SCAN+rVV10 then relaxed each glass's atoms and volume at 0 K. The melts were cooled under a load, which was chosen to bring six trial glasses near their measured densities. So fast a quench leaves more disorder than a real glass has, and the composition may really crystallise or unmix. The cells were relaxed in r²SCAN+rVV10 at one k-point, without spin, first by VASP and then more tightly by our DFT code, which moved a cell's atoms by up to 0.14 Å. The density, the neighbours, the spectrum and HSE06's levels are our DFT code's, of the cells as it left them. The moduli, the formation energy and any dielectric constant are VASP's, of the cells as VASP had left them. A cell counts as relaxed if no force is over 0.15 eV/Å. A learned potential proposes how the ions follow a strain or a field, and directions in which it slides are pinned. That can leave one cell's modulus a fifth too high. The moduli are Voigt's averages, an upper bound. Neighbours are counted within 0.4 Å of the sum of their covalent radii but not across four-membered rings, and their means are over the atoms. The mean bond length averages each kind of bond's median. The formation energy is from the elements' crystals and molecules, whose runs had their own cutoff and k-meshes, with no correction. The electrons' responses are plain r²SCAN's. The spectrum is our DFT code's, of independent electrons on a 2×2×2 mesh, with the empty bands raised by HSE06's shift. Tauc's line is fitted where α is 100,000 to 400,000 per cm. The index is at 1550 nm, from that spectrum alone. The index leaves out the defects' absorption, below the Tauc gap or under 0.25 eV in r²SCAN. A nearly gapless cell's index can be a fifth from the others'. In plain r²SCAN the mean gap of the cells is 0.45 eV at Γ, but 0.27 eV on the spectrum's mesh, so a gap at Γ can overstate a cell's band gap.", "check_against_measurements": {"summary": "Against measurements on chalcogenide films and glasses, this method's mean error, and its root-mean-square error in a change, were: density 3% low and 4% (32 cases, and 1 with no value); Young's modulus 14% low and 20% (32 cases); index 7% high and 11% (18 cases); dielectric constant κ 4% high and 24% (8 cases, and 2 with no value); Tauc gap 22% low and 29% (27 cases). Over amorphous materials of all sorts, they were 1% high and 2% for 50 bond lengths, and 1% high and 13% for 53 coordination numbers. Between like materials the Tauc gap did no better than predicting no change. There were too few cases to judge dielectric constant κ. No formation energy or thermal conductivity was compared. The check didn't have our DFT code's relaxation, spectra and levels, so the errors with those are untested.", "properties": {"density": {"bar": "met", "least_change_taken_as_resolved": "10%"}, "Young's modulus": {"bar": "missed, with an error in a change of 20%, against a bar of 13% and 44% for predicting no change", "least_change_taken_as_resolved": "22%"}, "refractive index": {"bar": "missed, with an error in a change of 11%, against a bar of 3.5% and 22% for predicting no change", "least_change_taken_as_resolved": "13%"}, "mean bond length": {"bar": "missed, with an error in a change of 2.7% among films, against a bar of 2% and 22% for predicting no change", "least_change_taken_as_resolved": "4%"}, "mean coordination number": {"bar": "missed, with an error in a change of 13% (15% among films), against a bar of 10% and 69% for predicting no change", "least_change_taken_as_resolved": "17%"}}, "failed": {"Tauc gap, between like materials": "an error in a change of 29%, against a bar of 9% and 24% for predicting no change"}}, "density_g_per_cm3": {"mean": 5.317, "standard_error": 0.028, "cells": 6}, "youngs_modulus_gpa": null, "refractive_index": {"mean": 4.372, "standard_error": 0.08, "cells": 6}, "static_dielectric_constant": {"mean": 27.104, "standard_error": 1.597, "cells": 2}, "tauc_gap_ev": {"mean": 0.578, "standard_error": 0.072, "cells": 6}, "mean_coordination": {"mean": 2.94, "standard_error": 0.016, "cells": 6}, "mean_bond_length_angstrom": {"mean": 2.634, "standard_error": 0.003, "cells": 6}, "formation_energy_ev_per_atom": {"mean": -0.041, "standard_error": 0.003, "cells": 6}, "reuss_lower_bound_on_youngs_modulus_gpa": null, "neighbours": {"Ge": {"Ge": {"number": 0.597, "median_distance_angstrom": 2.511}, "Sb": {"number": 1.194, "median_distance_angstrom": 2.698}, "Se": {"number": 1.951, "median_distance_angstrom": 2.418}}, "Sb": {"Ge": {"number": 0.717, "median_distance_angstrom": 2.698}, "Sb": {"number": 1.675, "median_distance_angstrom": 2.903}, "Se": {"number": 0.771, "median_distance_angstrom": 2.639}}, "Se": {"Ge": {"number": 1.301, "median_distance_angstrom": 2.418}, "Sb": {"number": 0.856, "median_distance_angstrom": 2.639}}}, "spectrum": {"note": "Near and below the gap it includes the defect states that so fast a quench leaves. There one cell's transition can dominate, and so coarse a mesh can exaggerate it. Points that those lowest transitions dominate are left out.", "photon_energy_ev": [0.1, 1.1, 1.6, 2.1, 2.6, 3.1, 3.6], "epsilon_2": [0.0, 6.795, 10.774, 13.124, 14.85, 15.184, 14.769]}, "each_cells_hse06_gap_between_levels_at_gamma_ev": [0.61, 0.772, 0.635, 0.595, 0.547, 0.798], "hse06_shift_of_the_spectrum_ev": 0.257, "each_cells_refractive_index": [3.994, 4.458, 4.404, 4.541, 4.519, 4.317], "notes_on_the_results": {"why_null": "Values of youngs_modulus_gpa and reuss_lower_bound_on_youngs_modulus_gpa that aren't known to be sound are left out.", "remarks": ["Cell 1 gave no response to a field. As VASP had left it, its Born charges missed their sum rule by over 0.1 e an atom, as a stalled run's can, and it is left out.", "Cell 2 gave no response to a field. As VASP had left it, its ε∞ was very uneven or far too large, as a level in the gap can make it, and is left out.", "HSE06's highest filled and lowest empty levels at Γ may be a defect's.", "HSE06's shift is how much further apart it puts the six levels on each side of the gap, on average, than r²SCAN does.", "Tauc's line is fitted to the cells' mean r²SCAN spectrum of independent electrons, raised by HSE06's shift, where α is 100,000 to 400,000 cm⁻¹.", "The cells that have a spectrum have a mean density of 5.317 g/cm³.", "These cells' mean spectrum absorbs at the index's wavelength (α is about 40,000 cm⁻¹), so that figure is the real part."]}, "run_times": ["melt and quench on a learned NEP in LAMMPS, and an anneal on PET-MAD-S 1.6, 6 runs (100 atoms): 904 to 1,227 s each on 4 vCPUs (AMD EPYC).", "r²SCAN+rVV10 relaxation in our DFT code, 6 runs (100 atoms): 86 to 203 s each on 8 vCPUs (AMD EPYC, Intel Xeon).", "r²SCAN optical spectrum and HSE06 levels in our DFT code, 6 runs (100 atoms): 123 to 214 s each on 16 vCPUs (AMD EPYC, Intel Xeon)."]}